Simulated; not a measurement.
{"formula": "Li3ReH6", "space_group": "Cmc2_1", "property": "electric field gradients and quadrupole couplings", "method": {"name": "r²SCAN", "program": "dft", "known_error": "In our tests on 74 crystals, 83 quadrupole couplings of various elements lay typically 10% from the measured ones, and within 25% four times in five, though small ones can be far off."}, "notes": ["The gradients are for atoms at rest. Vzz is the tensor's principal value of largest size. A coupling is the size of eQVzz/h, for the isotope's tabulated quadrupole moment Q (Stone, IAEA, INDC(NDS)-0833, 2021). A site's number counts its element's sites in the structure's order. The gradients are calculated with harder PAW data than usual, which can change the gradients at elements other than Re by about a tenth.", "Spin–orbit coupling is left out, which can move the gradients at and beside Re. In our tests it moved some heavy elements' by next to nothing, and Bi's in Bi₂Se₃ by over half.", "Our tests had no ²H.", "The remaining notes are on the crystal's structure and ground state.", "The gap in r²SCAN is typically 20 to 30% too narrow, by our tests."], "structure": {"cell": {"a": 8.83, "b": 7.142, "c": 4.927}, "sites": [["Li", "4a", 0, 0.0337, 0], ["Li", "8b", 0.1783, 0.3432, 0.1084], ["Re", "4a", 0, 0.3298, 0.5817], ["H", "4a", 0, 0.1946, 0.2925], ["H", "4a", 0, 0.4407, 0.9182], ["H", "8b", 0.1108, 0.1666, 0.7394], ["H", "8b", 0.1889, 0.3856, 0.5369]], "relaxed_in": "r²SCAN", "starting_structure": "a calculated one from the Alexandria database"}, "values": {"sites": {"Li1": {"Vzz_1e21_V_per_m2": -0.23, "asymmetry": 0.45, "isotope": "7Li", "quadrupole_coupling_size_MHz": 0.222, "highest_NQR_line_MHz": 0.115}, "Li2": {"Vzz_1e21_V_per_m2": 0.111, "asymmetry": 0.44, "isotope": "7Li", "quadrupole_coupling_size_MHz": 0.108, "highest_NQR_line_MHz": 0.056}, "Re": {"Vzz_1e21_V_per_m2": 16.4, "asymmetry": 0.67, "Vzz_axis": "towards a neighbouring H", "isotope": "187Re", "quadrupole_coupling_size_MHz": 767, "highest_NQR_line_MHz": 215}, "H1": {"Vzz_1e21_V_per_m2": 1.34, "asymmetry": 0.19, "isotope": "2H", "quadrupole_coupling_size_MHz": 0.093, "highest_NQR_line_MHz": 0.074}, "H2": {"Vzz_1e21_V_per_m2": 1.1, "asymmetry": 0.11, "isotope": "2H", "quadrupole_coupling_size_MHz": 0.076, "highest_NQR_line_MHz": 0.059}, "H3": {"Vzz_1e21_V_per_m2": 1.09, "asymmetry": 0.42, "isotope": "2H", "quadrupole_coupling_size_MHz": 0.075, "highest_NQR_line_MHz": 0.064}, "H4": {"Vzz_1e21_V_per_m2": 1.0, "asymmetry": 0.35, "isotope": "2H", "quadrupole_coupling_size_MHz": 0.069, "highest_NQR_line_MHz": 0.058}}}, "ground_state": {"method": "r²SCAN", "program": "dft", "energy_above_hull_meV_per_atom": 27, "magnetic_order": "none"}, "notes_on_the_results": {"notes": ["By Löwdin's projections, Re's d orbitals hold 6.55 electrons, and dxy + dx²−y² − (dxz + dyz)/2 − dz² is +0.40, with z along the axis of Vzz. These counts move charge from anions to cations, so they compare only between sites with like neighbours, and to about 0.03 electron. A positive imbalance makes Vzz more positive, but uneven p orbitals, which aren't counted, often outweigh it."]}, "run_times": {"this_property": ["r²SCAN single point with electric field gradients (20 atoms, 240 k-points, 800 eV cutoff): 70 s on 4 vCPUs (Intel Xeon).", "r²SCAN single point (20 atoms, 240 k-points): 18 s on 4 vCPUs (Intel Xeon).", "Together these used 5.9 vCPU-minutes."]}}